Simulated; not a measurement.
{"formula": "SmNi2P2", "space_group": "I4/mmm", "property": "electric field gradients and quadrupole couplings", "method": {"name": "r²SCAN", "program": "our DFT code", "known_error": "In our tests on 74 crystals, 83 quadrupole couplings of various elements lay typically 10% from the measured ones, and within 25% four times in five, though small ones can be far off."}, "notes": ["The gradients are for atoms at rest. Vzz is the tensor's principal value of largest size. A coupling is the size of eQVzz/h, for the isotope's tabulated quadrupole moment Q (Stone, IAEA, INDC(NDS)-0833, 2021).", "The gradient at Ni is less sure than the known error says. In our repeats of gradients over 0.3 × 10²¹ V/m² that passed our other checks, our DFT code's and VASP's sizes differed by over a quarter at 17 of 48 sites of Ni and 12 of 44 of Ir, against 4% of all others.", "In our tests on five metals of lanthanides with 4f in the core, each relaxed in both codes, our DFT code's and VASP's gradients at atoms other than the lanthanide and Pt differed by up to a quarter, and small ones and their asymmetries by more.", "Any hyperfine field from the 4f moments of Sm is left out.", "The remaining notes are on the crystal's structure and ground state.", "Sm is calculated as trivalent, with its 4f electrons held in the core, so their moment and levels are left out. Its PAW file is pslibrary's, regenerated with an added f projector that was set by agreement with VASP."], "caution": "Some of these results are doubtful; see the notes after them.", "structure": {"cell": {"a": 3.908, "c": 9.408}, "sites": [["Sm", "2a", 0, 0, 0], ["Ni", "4d", 0, 0.5, 0.25], ["P", "4e", 0, 0, 0.3728]], "relaxed_in": "r²SCAN", "starting_structure": "a calculated one from the Materials Project"}, "values": {"sites": {"Sm": {"Vzz_1e21_V_per_m2": null}, "Ni": {"Vzz_1e21_V_per_m2": 1.4, "asymmetry": 0.0, "Vzz_axis": "along c", "isotope": "61Ni", "quadrupole_coupling_size_MHz": 5.48, "highest_NQR_line_MHz": 2.74}, "P": {"Vzz_1e21_V_per_m2": 6.85, "asymmetry": 0.0}}}, "ground_state": {"method": "r²SCAN", "program": "our DFT code", "energy_above_hull_meV_per_atom": 0, "magnetic_order_without_4f_moments": "none"}, "notes_on_the_results": {"notes": ["In 10²¹ V/m², Vzz comes out as −2.45 (asymmetry 0.00) at Sm. That isn't given as a value, since the 4f electrons are frozen as a round shell, which leaves out their own gradient.", "By Löwdin's projections, Ni's d orbitals hold 8.93 electrons, and dxy + dx²−y² − (dxz + dyz)/2 − dz² is +0.05, with z along the axis of Vzz. These counts move charge from anions to cations, so they compare only between sites with like neighbours, and to about 0.03 electron. A positive imbalance makes Vzz more positive, but uneven p orbitals, which aren't counted, often outweigh it.", "At P, a coarser mesh of k-points may change the gradient by up to a quarter, or by 0.04 × 10²¹ V/m² where it is small."]}, "run_times": {"this_property": ["Our DFT code, r²SCAN single point with electric field gradients, 2 runs (5 atoms): 13 s (3,087 k-points) and 25 s (5,400 k-points) on 4 vCPUs (AMD EPYC).", "Our DFT code, r²SCAN single point (5 atoms, 1,200 k-points): 10 s on 4 vCPUs (AMD EPYC).", "Together these used 3.2 vCPU-minutes."]}}